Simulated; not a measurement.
{"formula": "Tl2SrV3F12", "space_group": "C2/m", "property": "orbital make-up of the electronic states", "method": {"name": "r²SCAN+U (U = 1 eV on V), with Löwdin's projections of the states", "program": "our DFT code", "known_error": "In our tests on eleven compounds of Cr to Ni, VASP's U, which acts on other orbitals than our DFT code's, gave the d states 1 to 9 points more of the valence edge, in one made the lowest empty state another band's, and moved the d states' centre up by up to 0.4 eV and the anion's p down by up to 0.6 in the five where those were compared, while another choice of orbitals often changes a share by 10 to 60% of itself."}, "notes": ["Our DFT code projects the states on free atoms' orbitals, made orthogonal by Löwdin's method, and our own script averages over energy, so counts and shares are approximate.", "A shell's centre is the mean energy of the middle 80% of its filled states, over all its element's atoms, and its marks are the means around their 10% and 90% points. Its count includes its share of the bonds, so a formally empty shell has one too.", "What a shell has below the lowest energy that is counted, as in the 2s bands of N, O and F, is left out, so its count can be short.", "Energies are from the Fermi level, and states are counted down to −12 eV, or −17 for Tl 6s. A shell may have gaps between its marks, so its centre is a mean and needn't be a level. Weight in a distant band can pull a mark far out, and the centre too.", "The U lowers the filled states of the shell that it acts on and raises the empty ones, so these figures depend on its size.", "Densities of states are of both spins, and are converged to about 5%, except beside narrow peaks and in dips. Those at the Fermi level are averaged over about 0.1 eV, so beside a steep edge they take in its tail.", "The rest of the states lies in shells that aren't named, such as most elements' outer s, or in no orbital, as between the atoms. Most metals' empty p shells aren't projected on, so their neighbours' counts and shares take in part of that weight.", "The empty d shell of Sr is projected on for the shares, and not for the counts.", "The d shell of Sr is wide enough to take in part of the neighbours' states, so its weight at the Fermi level can be too high.", "These states are calculated without spin–orbit coupling, which would split Tl 6p.", "The remaining notes are on the crystal's structure and ground state.", "r²SCAN+U can choose the wrong magnetic order, or give one to a crystal that really has none.", "With a U, an order of the d orbitals can distort a crystal far more than it really does."], "caution": "The crystal's structure or ground state is in some doubt; see the notes after the results.", "values": {"filled_shells": {"Tl 6s": {"electrons_per_atom": 1.9, "centre_eV": -5.04, "lower_mark_eV": -7.9, "upper_mark_eV": -3.9}, "Tl 6p": {"electrons_per_atom": 0.4, "centre_eV": -6.08, "lower_mark_eV": -7.7, "upper_mark_eV": -3.9}, "V 3d": {"electrons_per_atom": 3.1, "centre_eV": -2.97, "lower_mark_eV": -7.8, "upper_mark_eV": -0.6}, "F 2p": {"electrons_per_atom": 5.6, "centre_eV": -6.41, "lower_mark_eV": -7.9, "upper_mark_eV": -5.2}}, "states_at_the_fermi_level_per_eV_per_atom": 0.21, "mean_states_per_eV_per_atom_in_ranges_from_the_fermi_level": {"−1.5 to 0 eV": 0.19, "−0.3 to 0 eV": 0.18, "0 to 0.3 eV": 0.34, "0 to 1.5 eV": 0.11}, "shares_at_the_fermi_level_percent": {"V 3d": 88, "F 2p": 10, "Tl 6p": 1, "the rest": 1}, "states_at_the_fermi_level_per_eV_per_atom_of_its_element": {"Tl 6s": 0.0, "Tl 6p": 0.012, "Sr 4d": 0.008, "V 3d": 1.1, "F 2p": 0.032}}, "structure": {"cell": {"a": 12.798, "b": 7.488, "c": 6.967, "beta": 122.92}, "sites": [["Tl", "4i", 0.3573, 0, 0.5829], ["Sr", "2a", 0, 0, 0], ["V", "2c", 0, 0, 0.5], ["V", "4e", 0.25, 0.25, 0], ["F", "4i", 0.1341, 0, 0.4615], ["F", "4i", 0.3071, 0, 0.0532], ["F", "8j", 0.0736, 0.1787, 0.7453], ["F", "8j", 0.1816, 0.2114, 0.1934]], "relaxed_in": "r²SCAN+U (U = 1 eV on V)", "starting_structure": "a calculated one from the Alexandria database"}, "ground_state": {"method": "r²SCAN+U", "program": "our DFT code", "energy_above_hull_meV_per_atom": 11, "magnetic_order": "ferrimagnetic", "kind_of_order_is_decided_in_this_method": false}, "notes_on_the_results": {"notes": ["Within 1.5 eV of the Fermi level the density of states, per eV and atom and averaged over about 0.1 eV, is highest (0.79) at −1.00 eV. It stays above half of that from −1.13 to −0.88 eV. Unaveraged, it is under 0.002, as in a gap or a very light band, from about +0.32 to +1.32 eV.", "The remaining notes are on the crystal's structure and ground state.", "The crystal's relaxation moved far from the starting structure.", "The crystal's relaxation began in space group R-3m with 18 atoms in the primitive cell, and didn't keep that symmetry.", "The magnetic order is undecided, since the lowest states are too close to rank with confidence.", "The electrons with a U may settle in several states, and this is the lowest that a search found in this cell.", "The ground state's Fermi level lies about 0.3 eV above a gap of about 0.5 eV, with 1 electron between them for every 18 atoms, and about 0.3 eV below a gap of about 1.0 eV, with 2 holes between them for every 18 atoms.", "The crystal comes out as a metal with its U, which suits insulators: a U favours moments, and an order of charges or orbitals that would open a gap can be missed."]}, "run_times": {"this_property": ["Our DFT code, r²SCAN+U single point with density of states, 2 runs (18 atoms, 6×6×6 k-mesh, 11×11×11 k-mesh for the density of states, spin-polarised): 3.2 to 3.4 min each on 16 vCPUs (Intel Xeon).", "Of these, the runs added for the analysis of the shells (methods run: r²SCAN+U) used 52 vCPU-minutes.", "Of these, the runs added for the analysis of the Fermi level (methods run: r²SCAN+U) used 54 vCPU-minutes.", "A calculation may also rest on runs that weren't added for it."]}}